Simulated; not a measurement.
{"material": "amorphous SiO₂/largely crystalline HfO₂ with an oxide layer of 75% Gd and 25% In", "family": "dipole layers between amorphous silica and largely crystalline hafnia", "design": {"dopant": "Gd", "codopant": "In", "share": 25}, "added_cations_1e14_per_cm2": {"Gd": 5.44, "In": 1.81}, "method": "Learned potentials made this structure. NEP89 quenched the two films, and PET-MAD relaxed them, and then, with every mass set to 25 u, melted the middle of the stack at 5000 K, held it at 3200 K for 4.5 ps, cooled it to 1400 K in 9 ps and then to 100 K, and relaxed it. r²SCAN in VASP at 420 eV (PAW, Γ point, dipole correction) then relaxed it for up to 12 steps, towards 0.12 eV/Å. Atoms tagged 0 stayed where the potentials put them, and those tagged 2 moved as one body. A threshold shift is the vacuum step of a blank, which is the same stack with a layer of HfO₂, less this stack's. The learned potential is poor for open 4f shells, so it melted Y in place of Gd, and only the DFT relaxation tells the two apart. There Gd is trivalent, with its 4f electrons held in the core, so their levels are left out of the gap. Our DFT code has no PAW file of Eu, Gd or Yb with 4f in the core, so VASP calculated these cells. The undoped ones are our DFT code's.", "check_against_measurements": "This method missed its check: for six elements, differences between mean shifts were 0.32 V off, where 0.25 was allowed and predicting no change gives 0.44. That supports a large change's direction, and not its size. The other quantities are unchecked. Measured with Gd alone, in other stacks: about −0.35 V from a cap of unknown dose, though +0.11 V without the gate's silicon overlayer (Caraveo-Frescas et al., Applied Physics Letters, 2012). No measured shift was compared for In.", "limits": "There is no silicon channel, gate metal or fixed charge, and the layer was put at the interface by hand. The potentials have no explicit long-range electrostatics. PET-MAD's energies favour large dipoles more than r²SCAN's do, so it probably exaggerates differences between layers. The slab's free faces can set its gap. The melt's height is fixed by an assumed volume for each oxide, which the added thickness mostly repeats.", "note": "This is one small glass. Its step scatters from glass to glass by 0.6 to 1.2 V, depending on the layer, so only the mean of many is a prediction. A state's shares are of its weight inside VASP's PAW spheres, and another division would give other shares.", "zero_of_the_shifts": "The blank only adds HfO₂ to HfO₂, which should shift nothing, yet its vacuum step lies 0.26 ± 0.05 V from that of the stack with no layer, for an unknown cause. So the zero of these shifts is unsure by about that much, and those from the blank were mostly more negative than the measured ones.", "threshold_shift_of_all_cells_V": {"mean": -0.324, "standard_error": 0.075, "cells": 127, "mean_from_the_stack_with_no_layer": -0.064}, "r2SCAN": {"vacuum_step_hafnia_less_silica_eV": -0.757, "slab_gap_eV": 3.867, "highest_filled_state_shares": {"O": 0.92, "Si": 0.0, "Hf": 0.08, "Gd": 0.0, "In": 0.0}, "lowest_empty_state_shares": {"O": 0.36, "Si": 0.18, "Hf": 0.09, "Gd": 0.31, "In": 0.06}, "threshold_shift_V": -1.101, "largest_force_left_eV_per_angstrom": 0.284, "dopants": {"Gd": {"effective_coordination_number": 4.64, "oxygen_bond_angstrom": 2.25, "share_of_its_oxygens_on_Si": 0.56, "share_of_its_oxygens_on_Hf": 0.44}, "In": {"effective_coordination_number": 4.72, "oxygen_bond_angstrom": 2.1, "share_of_its_oxygens_on_Si": 0.3, "share_of_its_oxygens_on_Hf": 0.6}}, "Si_O_Si_bridges": 40, "oxygens_on_one_Si": 16, "O_O_bonds": 0}, "structure_from_the_learned_potentials": {"cell_angstrom": [10.5, 10.5, 30.0], "elements": "O O Si O Si O O O O O Si Si O O O O O O O Si O O Si O O O O O Si O O O O Si O Si O Si O O Si O O O Si O O O Si O Si Si Si Si Si O O O O O O O O O Si Si Si Si O Si O Si Hf O O O Hf Hf O O O O O O Hf Hf O O O O O O O O O O O O O O O Hf Hf O O Hf Hf O O Hf Hf O O O Hf O O Hf Hf Hf O Hf O O O O O Hf O O Hf Hf O Hf O O O O Hf Hf O O Hf Hf O Gd O O Gd In Gd O O O Gd Gd Gd O O O O In O O", "tags": "00010011011110000011101100110101000001010110010010111111110011111000000011221221212122212111122122222211211112222122112211212112221121111212111211111111111111111111", "positions_angstrom": [[3.497, 2.172, 6.576], [4.709, 10.22, 8.903], [0.591, 2.062, 8.938], [7.447, 2.55, 9.688], [2.102, 1.363, 6.586], [1.678, 7.81, 5.478], [0.719, 1.941, 10.53], [10.043, 4.825, 12.744], [9.574, 1.588, 8.594], [8.58, 0.361, 10.79], [6.907, 4.026, 10.066], [4.95, 1.704, 15.896], [5.57, 3.873, 10.942], [1.025, 2.388, 5.92], [9.637, 4.157, 6.669], [4.038, 8.484, 6.13], [7.383, 0.137, 8.545], [5.687, 0.768, 6.736], [4.233, 6.678, 11.291], [3.982, 3.637, 10.831], [7.985, 6.49, 13.063], [10.448, 8.305, 9.211], [4.852, 1.02, 9.961], [7.955, 4.697, 11.047], [1.365, 6.654, 7.858], [8.922, 6.267, 8.289], [7.844, 8.428, 9.944], [2.31, 7.489, 10.075], [2.509, 8.99, 6.236], [7.294, 9.217, 12.455], [2.26, 10.498, 5.711], [1.104, 1.16, 14.304], [4.19, 7.248, 8.507], [8.236, 1.189, 9.413], [9.948, 6.637, 5.943], [6.011, 10.142, 7.877], [7.526, 5.428, 6.249], [3.62, 6.434, 9.799], [5.747, 3.474, 6.651], [2.157, 9.724, 15.851], [4.978, 2.168, 7.19], [3.352, 1.534, 15.418], [9.524, 6.654, 10.895], [4.911, 2.234, 8.833], [9.001, 5.64, 6.798], [3.177, 10.138, 13.452], [5.216, 6.1, 6.611], [1.629, 1.094, 8.134], [8.894, 5.63, 11.995], [0.963, 3.523, 8.298], [3.681, 5.818, 12.64], [9.117, 7.401, 9.535], [2.474, 0.339, 14.697], [2.886, 9.009, 17.143], [7.875, 6.566, 14.685], [3.489, 4.8, 9.666], [2.758, 10.09, 18.424], [5.112, 0.903, 17.267], [6.573, 4.87, 8.704], [2.074, 9.091, 7.789], [9.376, 6.315, 15.312], [6.04, 0.274, 10.842], [4.827, 3.278, 16.323], [3.82, 1.953, 10.884], [7.382, 9.678, 10.965], [6.244, 4.941, 7.096], [4.938, 7.596, 7.138], [1.471, 7.997, 8.784], [6.199, 8.6, 7.411], [1.042, 6.544, 6.26], [1.518, 5.007, 5.976], [0.704, 3.779, 6.695], [9.838, 9.26, 20.44], [8.122, 10.487, 20.766], [6.406, 6.455, 22.707], [9.906, 3.932, 22.517], [6.452, 3.466, 20.399], [8.156, 5.339, 22.999], [8.152, 9.219, 24.453], [6.376, 1.718, 19.325], [6.406, 3.93, 22.515], [8.181, 4.973, 20.89], [2.906, 6.454, 22.708], [8.558, 2.62, 19.843], [4.655, 5.34, 22.999], [1.154, 0.092, 22.985], [8.159, 6.78, 24.519], [4.863, 10.195, 20.687], [9.905, 1.211, 22.699], [10.317, 3.73, 15.607], [6.325, 4.6, 18.849], [8.19, 7.963, 20.778], [2.865, 4.766, 18.619], [4.653, 9.22, 24.457], [4.656, 6.779, 24.522], [1.004, 2.55, 20.251], [6.403, 9.183, 22.503], [4.654, 3.966, 24.468], [9.906, 6.457, 22.697], [4.653, 1.524, 24.513], [9.906, 9.186, 22.501], [6.406, 7.929, 24.089], [1.584, 6.51, 19.013], [1.236, 5.12, 20.805], [2.906, 9.18, 22.503], [8.101, 1.012, 18.64], [9.987, 3.89, 20.397], [4.539, 2.496, 20.635], [4.474, 8.826, 16.89], [1.154, 5.34, 22.998], [9.906, 7.927, 24.084], [1.156, 3.966, 24.47], [1.155, 1.523, 24.516], [4.641, 4.961, 20.859], [2.906, 7.929, 24.09], [2.905, 1.206, 22.697], [2.603, 4.857, 15.432], [4.517, 0.959, 19.168], [9.906, 2.673, 24.097], [6.405, 2.672, 24.095], [2.924, 2.16, 18.794], [1.256, 0.863, 19.025], [8.154, 3.966, 24.471], [5.924, 1.189, 14.763], [2.904, 3.93, 22.514], [3.19, 7.119, 19.792], [5.909, 7.546, 19.303], [4.654, 0.09, 22.983], [1.151, 6.778, 24.519], [6.405, 1.207, 22.701], [6.289, 7.972, 17.234], [2.863, 3.62, 20.402], [8.155, 1.524, 24.517], [4.696, 5.964, 19.087], [1.011, 10.354, 20.808], [7.874, 6.691, 17.588], [9.996, 4.978, 18.653], [1.154, 9.218, 24.455], [10.052, 1.806, 15.649], [8.155, 0.093, 22.984], [3.324, 4.272, 12.179], [9.9, 10.496, 18.752], [6.556, 9.109, 20.394], [2.905, 2.672, 24.093], [5.058, 6.332, 17.122], [10.47, 0.868, 12.273], [0.608, 9.452, 12.071], [9.015, 0.864, 14.16], [2.482, 3.266, 16.804], [4.816, 5.152, 15.466], [0.72, 5.456, 14.406], [7.186, 8.007, 15.266], [7.076, 9.654, 18.377], [10.482, 7.598, 19.563], [8.534, 4.671, 16.823], [2.403, 8.586, 12.221], [7.262, 10.135, 14.314], [7.04, 5.294, 15.305], [0.873, 1.67, 17.165], [4.871, 5.984, 13.655], [8.47, 2.016, 16.938], [8.547, 6.476, 19.462], [2.291, 6.56, 13.078], [2.023, 7.653, 17.411]]}, "structure_after_r2SCAN": {"cell_angstrom": [10.5, 10.5, 30.0], "elements": "O O Si O Si O O O O O Si Si O O O O O O O Si O O Si O O O O O Si O O O O Si O Si O Si O O Si O O O Si O O O Si O Si Si Si Si Si O O O O O O O O O Si Si Si Si O Si O Si Hf O O O Hf Hf O O O O O O Hf Hf O O O O O O O O O O O O O O O Hf Hf O O Hf Hf O O Hf Hf O O O Hf O O Hf Hf Hf O Hf O O O O O Hf O O Hf Hf O Hf O O O O Hf Hf O O Hf Hf O Gd O O Gd In Gd O O O Gd Gd Gd O O O O In O O", "tags": "00010011011110000011101100110101000001010110010010111111110011111000000011221221212122212111122122222211211112222122112211212112221121111212111211111111111111111111", "positions_angstrom": [[3.497, 2.172, 6.576], [4.709, 10.22, 8.903], [0.591, 2.062, 8.938], [7.421, 2.532, 9.67], [2.102, 1.363, 6.586], [1.678, 7.81, 5.478], [0.762, 1.953, 10.521], [10.286, 4.634, 12.566], [9.574, 1.588, 8.594], [8.607, 0.346, 10.781], [6.94, 4.023, 10.062], [5.411, 1.478, 15.869], [5.605, 3.875, 10.944], [1.025, 2.388, 5.92], [9.637, 4.157, 6.669], [4.038, 8.484, 6.13], [7.383, 0.137, 8.545], [5.687, 0.768, 6.736], [4.289, 6.605, 11.26], [4.024, 3.593, 10.813], [8.288, 6.305, 13.087], [10.448, 8.305, 9.211], [4.898, 0.999, 9.968], [8.045, 4.641, 11.013], [1.365, 6.654, 7.858], [8.922, 6.267, 8.289], [7.871, 8.397, 9.962], [2.325, 7.413, 10.046], [2.509, 8.99, 6.236], [7.395, 9.157, 12.475], [2.26, 10.498, 5.711], [1.521, 0.791, 14.344], [4.19, 7.248, 8.507], [8.236, 1.189, 9.413], [9.948, 6.637, 5.943], [6.011, 10.142, 7.877], [7.526, 5.428, 6.249], [3.628, 6.376, 9.772], [5.747, 3.474, 6.651], [2.702, 9.364, 15.84], [4.978, 2.168, 7.19], [3.799, 1.244, 15.448], [9.618, 6.59, 10.849], [4.911, 2.234, 8.833], [9.001, 5.64, 6.798], [3.652, 9.916, 13.451], [5.216, 6.1, 6.611], [1.629, 1.094, 8.134], [9.1, 5.487, 11.925], [0.963, 3.523, 8.298], [3.868, 5.716, 12.658], [9.138, 7.381, 9.539], [2.935, 0.043, 14.726], [3.477, 8.615, 17.094], [8.27, 6.25, 14.704], [3.51, 4.74, 9.645], [3.391, 9.673, 18.387], [5.686, 0.576, 17.161], [6.573, 4.87, 8.704], [2.074, 9.091, 7.789], [9.766, 5.921, 15.274], [6.067, 0.214, 10.841], [5.249, 3.032, 16.339], [3.877, 1.915, 10.903], [7.428, 9.655, 10.99], [6.244, 4.941, 7.096], [4.938, 7.596, 7.138], [1.471, 7.997, 8.784], [6.199, 8.6, 7.411], [1.042, 6.544, 6.26], [1.518, 5.007, 5.976], [0.704, 3.779, 6.695], [10.501, 8.764, 20.414], [8.767, 9.984, 20.74], [7.075, 5.929, 22.66], [10.575, 3.406, 22.47], [7.088, 3.005, 20.36], [8.825, 4.813, 22.952], [8.821, 8.692, 24.406], [7.001, 1.303, 19.254], [7.075, 3.404, 22.468], [8.835, 4.489, 20.859], [3.575, 5.928, 22.661], [9.207, 2.106, 19.893], [5.324, 4.814, 22.952], [1.823, -0.434, 22.938], [8.828, 6.254, 24.472], [5.534, 9.765, 20.646], [10.574, 0.685, 22.652], [10.686, 3.295, 15.563], [7.048, 4.142, 18.773], [8.838, 7.495, 20.692], [3.497, 4.326, 18.624], [5.322, 8.693, 24.409], [5.325, 6.253, 24.475], [1.638, 2.078, 20.215], [7.072, 8.656, 22.456], [5.323, 3.44, 24.421], [10.575, 5.931, 22.65], [5.323, 0.998, 24.466], [10.575, 8.659, 22.454], [7.076, 7.403, 24.042], [2.268, 6.068, 19.012], [1.881, 4.622, 20.762], [3.575, 8.654, 22.455], [8.727, 0.517, 18.716], [10.628, 3.407, 20.363], [5.179, 2.023, 20.567], [5.061, 8.45, 16.788], [1.824, 4.814, 22.95], [10.575, 7.401, 24.037], [1.825, 3.44, 24.422], [1.824, 0.997, 24.468], [5.346, 4.45, 20.811], [3.575, 7.402, 24.043], [3.574, 0.68, 22.65], [2.991, 4.531, 15.382], [5.164, 0.515, 19.104], [10.575, 2.147, 24.05], [7.074, 2.146, 24.048], [3.538, 1.693, 18.774], [1.87, 0.401, 19.0], [8.823, 3.439, 24.424], [6.352, 1.136, 14.64], [3.573, 3.404, 22.467], [3.863, 6.644, 19.788], [6.488, 7.082, 19.315], [5.323, -0.436, 22.936], [1.82, 6.252, 24.472], [7.074, 0.681, 22.654], [6.831, 7.575, 17.273], [3.491, 3.118, 20.37], [8.824, 0.997, 24.47], [5.345, 5.475, 19.07], [1.662, 9.879, 20.763], [8.412, 6.293, 17.587], [10.581, 4.455, 18.594], [1.823, 8.692, 24.408], [10.506, 1.383, 15.708], [8.824, -0.433, 22.937], [3.377, 4.213, 12.176], [10.527, 9.983, 18.738], [7.179, 8.614, 20.39], [3.574, 2.146, 24.046], [5.579, 5.943, 17.132], [10.681, 0.749, 12.274], [0.942, 9.405, 11.896], [9.39, 0.523, 14.22], [2.899, 2.944, 16.836], [5.171, 4.895, 15.4], [1.04, 5.056, 14.317], [7.652, 7.68, 15.332], [7.582, 9.241, 18.388], [11.175, 7.094, 19.599], [8.824, 4.204, 16.847], [2.724, 8.469, 12.187], [7.546, 9.894, 14.42], [7.397, 4.971, 15.258], [1.361, 1.264, 17.2], [5.133, 5.795, 13.592], [8.961, 1.502, 16.995], [9.233, 5.99, 19.414], [2.523, 6.481, 13.175], [2.637, 7.258, 17.415]]}, "run_times": ["melt and quench of 2 cells with the learned potential PET-MAD, 64 runs (164 atoms): 2,525 to 8,018 s each on 4 vCPUs (AMD EPYC, Intel Xeon).", "r²SCAN relaxation in VASP, 128 runs (164 atoms): 1,011 to 12,956 s each on 16 vCPUs (AMD EPYC, Intel Xeon).", "HSE06 single point in VASP, 4 runs (164 atoms): 1,352 to 2,880 s each on 16 vCPUs (AMD EPYC)."]}